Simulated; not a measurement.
{"formula": "C26H32Cl2MnN4O2", "space_group": "P-1", "property": "magnetic ordering temperature, exchange couplings and magnons", "method": {"name": "r²SCAN+rVV10 fit to collinear orders' energies, with a classical Monte Carlo", "program": "The DFT code and UppASD 6.0.2", "known_error": "On insulators in our tests, it came within a quarter of the measured ordering temperature for 8 of 17, and was mostly too high."}, "notes": ["These values belong to the calculated collinear order, which may well not be the real one, and another order would have others.", "The couplings are from the energies of collinear orders, with the relaxed crystal held. 12 runs were made, in cells of up to 134 atoms. The k-meshes have 12 points.", "The Curie–Weiss temperature is much rougher than an ordering temperature, and can have the wrong sign where couplings compete.", "With the same couplings, quantum spins S would have mean-field and Curie–Weiss temperatures (S + 1)/S times as large as these classical ones.", "For Cr, Mn, Fe and Ni, r²SCAN's couplings are about 1.2 to 2.2 times too strong (judging by Alaei et al., arXiv:2504.15764). Classical spins order too low, which partly hides that in the temperature.", "The remaining notes are on the crystal's structure and ground state.", "Without a U, the gap in r²SCAN+rVV10 of a compound with moments on an open d shell can be several times too narrow.", "r²SCAN+rVV10 can choose the wrong magnetic order, or give one to a crystal that really has none."], "caution": "Some of these results are doubtful; see the notes after them.", "values": {"curie_temperature_K": null}, "structure": {"cell": {"a": 5.495, "b": 9.369, "c": 12.37, "alpha": 105.2, "beta": 91.65, "gamma": 100.6}, "sites": [["N", "2i", 0.1463, 0.7885, 0.0037], ["N", "2i", 0.1829, 0.281, 0.3163], ["H", "2i", -0.0007, 0.2367, 0.3143], ["H", "2i", 0.0422, 0.1041, 0.4495], ["H", "2i", 0.0943, 0.783, 0.081], ["H", "2i", 0.0666, 0.8346, 0.3464], ["H", "2i", 0.0945, 0.6083, 0.46], ["H", "2i", 0.2071, 0.3885, 0.31], ["H", "2i", 0.2334, 0.3969, 0.7042], ["H", "2i", 0.268, 0.1764, 0.1922], ["H", "2i", 0.3355, 0.8148, 0.009], ["H", "2i", 0.304, 0.3799, 0.0118], ["H", "2i", 0.3046, 0.0742, 0.6063], ["H", "2i", 0.3387, 0.8591, 0.2761], ["H", "2i", 0.3905, 0.6469, 0.84], ["H", "2i", 0.3522, 0.5794, 0.6161], ["H", "2i", 0.447, 0.068, 0.1354], ["H", "2i", 0.4631, 0.628, 0.1496], ["Mn", "1a", 0, 0, 0], ["C", "2i", 0.0536, 0.6487, 0.9225], ["C", "2i", 0.1131, 0.4471, 0.765], ["C", "2i", 0.1266, 0.6326, 0.233], ["C", "2i", 0.2024, 0.5871, 0.841], ["C", "2i", 0.1881, 0.4284, 0.0754], ["C", "2i", 0.2326, 0.1658, 0.469], ["C", "2i", 0.2241, 0.7831, 0.3167], ["C", "2i", 0.2762, 0.5671, 0.1525], ["C", "2i", 0.2839, 0.6723, 0.4794], ["C", "2i", 0.327, 0.2647, 0.4066], ["C", "2i", 0.3792, 0.1498, 0.5569], ["C", "2i", 0.3783, 0.7687, 0.4149], ["C", "2i", 0.4276, 0.6561, 0.5678], ["O", "2i", 0.3161, 0.1192, 0.1182], ["Cl", "2i", 0.2588, 0.0409, 0.8401]], "relaxed_in": "r²SCAN+rVV10", "starting_structure": "a measured one from the Crystallography Open Database"}, "ground_state": {"method": "r²SCAN+rVV10", "program": "dft", "energy_above_hull_meV_per_atom": 123, "magnetic_order": "ferromagnetic", "kind_of_order_is_decided_in_this_method": false}, "notes_on_the_results": {"notes": ["The fit is too poor for any of the figures below to be given as a value. Such a misfit comes from couplings of more than two spins, from orbitals that are filled differently in different orders, or from longer couplings than could be fitted.", "They are fitted to E = −Σ J e·e over pairs of unit vectors, so a positive J favours parallel spins. There are 3 couplings, out to 12.4 Å, which take in those of longer bonds. Of the couplings, 1 is too small to tell from none, and taken as none. The fit misses the energies by 0.02 meV per spin, where those energies span 0.26 meV per spin. The spins are Mn 5.0 μB, by the orders' net moments.", "The chief couplings in meV, each with the first atom's number of such neighbours: Mn–Mn −0.09 (2 at 5.49 Å), +0.04 (2 at 9.37 Å).", "All of one atom's couplings add up to: Mn −0.11 meV.", "Cooled in UppASD, the model ends in a spiral or canted state, 0.18 meV per spin below this order. In that state the Mn–Mn pairs at 5.49 Å that are parallel in this order have a mean cosine of −1.00.", "In a classical Monte Carlo (UppASD) the cooled state orders at 0.39 K, against 0.99 K in mean field. That state isn't the collinear order that was calculated. In one direction its order has next to no stiffness, since its layers or chains are hardly coupled or since couplings cancel, and a lone layer or chain of such spins never quite orders. So the Monte Carlo's figure is only an estimate: the temperature at which the order spreads across the finite sample that was simulated, or across one of its layers. Whether and where the real crystal orders would depend on its anisotropy and on quantum fluctuations, which are left out. The Curie–Weiss temperature is −0.42 K for these classical spins.", "The remaining notes are on the crystal's structure and ground state.", "Its volume ends 7% smaller than in the measured structure from which it began. The calculation leaves out thermal and zero-point expansion.", "The magnetic order is undecided, since the lowest states are too close to rank with confidence."]}, "run_times": {"this_property": ["r²SCAN+rVV10 single point, 12 runs (134 atoms, 12 k-points, spin-polarised): 16 to 26 s each on 16 vCPUs, summing to 4.1 min.", "UppASD, classical Heisenberg Monte Carlo temperature scan with the model's ground state (1 spin and 2 couplings per cell, supercells of some thousands of spins): 27 s on 16 vCPUs (Intel Xeon).", "Together these used 72 vCPU-minutes."]}}